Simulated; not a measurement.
{"formula": "C13H10CdFNO5", "space_group": "P-1", "property": "orbital make-up of the electronic states", "method": {"name": "r²SCAN+rVV10, with Löwdin's projections of the states", "program": "our DFT code", "known_error": "In our tests on 61 crystals, our DFT code and VASP agreed within 0.05 eV on a centre and 1 point on a share nine times in ten, but another choice of orbitals often changes a share by 10 to 60% of itself, and typically moves a centre by 0.1 eV, or by 0.3 for an early metal's d and 0.7 for a metal's p."}, "notes": ["Our DFT code projects the states on free atoms' orbitals, made orthogonal by Löwdin's method, and our own script averages over energy, so counts and shares are approximate.", "A shell's centre is the mean energy of the middle 80% of its filled states, over all its element's atoms, and its marks are the means around their 10% and 90% points. Its count includes its share of the bonds, so a formally empty shell has one too.", "In our tests against measurement (in arXiv:1505.05245 and arXiv:2007.11150), r²SCAN put the d states of Zn and Cd 1.6 to 3.2 eV too high.", "Energies are from the valence-band top, and states are counted down to −12 eV, or −17 for Cd 4d. A shell may have gaps between its marks, so its centre is a mean and needn't be a level. Weight in a distant band can pull a mark far out, and the centre too.", "The shares of the highest filled and the lowest empty state are means over any states that are degenerate with them. Those within 0.3 eV can differ, since a flatter band nearby can outweigh that state.", "The rest of the states lies in shells that aren't named, such as most elements' outer s, or in no orbital, as between the atoms. Most metals' empty p shells aren't projected on, so their neighbours' counts and shares take in part of that weight.", "The remaining notes are on the crystal's structure and ground state.", "The gap in r²SCAN+rVV10 is typically 20 to 30% too narrow, by our tests."], "caution": "Some of these results are doubtful; see the notes after them.", "values": {"filled_shells": {"N 2p": {"electrons_per_atom": 3.7, "centre_eV": -4.33, "lower_mark_eV": -10.0, "upper_mark_eV": -1.1}, "H 1s": {"electrons_per_atom": 0.6, "centre_eV": -5.71, "lower_mark_eV": -9.5, "upper_mark_eV": -2.9}, "Cd 4d": {"electrons_per_atom": 10.0, "centre_eV": -6.09, "lower_mark_eV": -6.8, "upper_mark_eV": -4.3}, "C 2p": {"electrons_per_atom": 2.6, "centre_eV": -4.67, "lower_mark_eV": -9.5, "upper_mark_eV": -0.7}, "O 2p": {"electrons_per_atom": 4.8, "centre_eV": -3.0, "lower_mark_eV": -7.0, "upper_mark_eV": -0.4}, "F 2p": {"electrons_per_atom": 5.3, "centre_eV": -5.32, "lower_mark_eV": -8.7, "upper_mark_eV": -2.5}}, "shares_within_0.3_eV_of_the_valence_band_top_percent": {"O 2p": 48, "C 2p": 44, "F 2p": 4, "Cd 4d": 2, "N 2p": 1, "the rest": 1}, "shares_within_0.3_eV_of_the_conduction_band_bottom_percent": {"C 2p": 74, "O 2p": 12, "N 2p": 9, "the rest": 5}, "shares_of_the_highest_filled_state_percent": {"C 2p": 85, "F 2p": 8, "O 2p": 5, "N 2p": 1, "the rest": 1}, "shares_of_the_lowest_empty_state_percent": {"C 2p": 77, "O 2p": 11, "N 2p": 6, "the rest": 5}}, "structure": {"cell": {"a": 7.844, "b": 8.059, "c": 10.848, "alpha": 84.07, "beta": 72.27, "gamma": 75.67}, "sites": [["N", "2i", 0.1229, 0.1082, 0.123], ["H", "2i", 0.036, 0.7614, 0.3088], ["H", "2i", 0.0524, 0.7191, 0.9623], ["H", "2i", 0.0598, 0.6067, 0.6696], ["H", "2i", 0.0748, 0.5122, 0.1356], ["H", "2i", 0.102, 0.8285, 0.4942], ["H", "2i", 0.2652, 0.1329, 0.7415], ["H", "2i", 0.2612, 0.5701, 0.0816], ["H", "2i", 0.282, 0.922, 0.2132], ["H", "2i", 0.4041, 0.9112, 0.4075], ["H", "2i", 0.3845, 0.4464, 0.3238], ["Cd", "2i", 0.3535, 0.2352, 0.0087], ["C", "2i", 0.0104, 0.8767, 0.2502], ["C", "2i", 0.0384, 0.8344, 0.9019], ["C", "2i", 0.1476, 0.9656, 0.1977], ["C", "2i", 0.156, 0.0653, 0.7777], ["C", "2i", 0.1806, 0.9189, 0.856], ["C", "2i", 0.1905, 0.6432, 0.632], ["C", "2i", 0.2146, 0.7674, 0.5334], ["C", "2i", 0.3135, 0.437, 0.7928], ["C", "2i", 0.3351, 0.5657, 0.6833], ["C", "2i", 0.3487, 0.8598, 0.8991], ["C", "2i", 0.382, 0.8153, 0.4848], ["C", "2i", 0.4775, 0.2646, 0.4623], ["C", "2i", 0.5036, 0.6121, 0.6358], ["O", "2i", 0.1557, 0.4208, 0.8606], ["O", "2i", 0.2062, 0.4786, 0.1309], ["O", "2i", 0.3763, 0.7168, 0.9572], ["O", "2i", 0.4571, 0.9602, 0.8795], ["O", "2i", 0.4595, 0.3491, 0.8154], ["F", "2i", 0.3129, 0.2212, 0.5094]], "relaxed_in": "r²SCAN+rVV10", "starting_structure": "a measured one from the Crystallography Open Database"}, "ground_state": {"method": "r²SCAN+rVV10", "program": "our DFT code", "energy_above_hull_meV_per_atom": 209, "magnetic_order": "none"}, "notes_on_the_results": {"notes": ["What a shell has below the lowest energy that is counted, as in the 2s bands of N, O and F, is left out, so its count can be short. That limit may run through a band here, so the marks and centres of N 2p may depend on it.", "The remaining notes are on the crystal's structure and ground state.", "Its volume ends 7% smaller than in the measured structure from which it began. The calculation leaves out thermal and zero-point expansion."]}, "run_times": {"this_property": ["Our DFT code, r²SCAN+rVV10 single point with density of states (62 atoms, 48 k-points, 336-point k-mesh for the density of states): 2.8 min on 16 vCPUs (AMD EPYC)."]}}